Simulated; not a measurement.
{"formula": "Co(OH)2", "space_group": "C2/m", "property": "magnetic ground state among collinear orders", "method": {"name": "r²SCAN+U+rVV10 (U = 2.3 eV on Co)", "program": "dft", "known_error": "On oxides and halides with a U in our tests, it told rightly whether a magnet has a net moment or is an antiferromagnet in 158 of 184, missed measured ordered moments by 0.3 μB on average, and gave an order to 10 of 11 that really have none. Its competing phases and elements may have used one too. Put on one zero, their energies agreed within 0.13 meV per atom in nine of ten, but about one magnetic run in fifty ended in another state."}, "notes": ["The moments are spins alone, and a site's is that within a sphere whose radius is about 0.4 of its atom's shortest bond.", "In our tests on oxides, the gap in r²SCAN with a U missed measured ones by 0.5 eV on average, and was about as often too wide as too narrow.", "With a U, an order of the d orbitals can distort a crystal far more than it really does."], "caution": "Some of these results are doubtful; see the notes after them.", "values": {"magnetic_order": "antiferromagnetic", "kind_of_order_is_decided_in_this_method": true, "net_moment_μB_per_formula_unit": 0.0, "site_moments_μB": {"Co": [2.64, -2.64], "O": [0.04, -0.04]}, "list_of_orders": [{"order": "the ground state's order (spins opposed in none of the Co–Co pairs at 3.17 Å, all at 4.53 Å, 2/5 at 5.49 Å and all at 5.53 Å)", "energy_meV_per_magnetic_atom": -0.9}, {"order": "parallel spins", "energy_meV_per_magnetic_atom": 0}, {"order": "spins opposed in 2/3 of the Co–Co pairs at 3.17 Å, none at 4.53 Å, 4/5 at 5.49 Å and none at 5.53 Å", "energy_meV_per_magnetic_atom": 0.5}, {"order": "spins opposed in 2/3 of the Co–Co pairs at 3.17 Å, all at 4.53 Å, 2/5 at 5.49 Å and all at 5.53 Å", "energy_meV_per_magnetic_atom": 0.5}]}, "structure": {"cell": {"a": 5.503, "b": 3.165, "c": 4.53, "beta": 91.09}, "sites": [["Co", "2a", 0, 0, 0], ["O", "4i", 0.3349, 0, 0.7691], ["H", "4i", 0.3355, 0, 0.5563]], "relaxed_in": "r²SCAN+U+rVV10 (U = 2.3 eV on Co)", "starting_structure": "a calculated one from the Materials Project"}, "ground_state": {"method": "r²SCAN+U+rVV10", "program": "dft", "energy_above_hull_meV_per_atom": 0}, "notes_on_the_results": {"notes": ["By their coarse meshes of k-points, the list's energies can be several meV off.", "The crystal's relaxation began in space group P-3m1 with 5 atoms in the primitive cell, and didn't keep that symmetry.", "Spins are parallel out to 3.17 Å, and opposed in all of the Co–Co pairs at 4.53 Å and in 2/5 at 5.49 Å. The spins form alternating (001) layers, 4.5 Å apart.", "This is the lowest state found from nine collinear starts. The list's distances and energies, per Co, are from rougher runs with fewer k-points, on the structure relaxed from parallel spins. With the full k-points, and relaxed only where that promised a gain, this state lies 0.9 meV per Co below parallel spins. Relaxing this order promised next to no gain, so its structure is the one to which the parallel start relaxed. The list leaves out further states, from +1.5 up.", "The electrons with a U may settle in several states, and this is the lowest that a search found in this cell. The orbitals with a U have less symmetry than the starting structure, and the atoms were free to follow. A run that starts from free atoms' orbitals, with high parallel spins, ends instead in a metal. That lies 185 meV per atom above the lowest state that a search of the orbitals finds, with both on a starting guess that a learned potential had relaxed and DFT hadn't."]}}